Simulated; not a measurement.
{"formula": "La6CoRuSn2", "space_group": "I4/mmm", "property": "relaxed structure and formation energy", "method": {"name": "r²SCAN", "program": "dft", "known_error": "On alloys and other crystals with few anions or none in our tests, it missed measured formation enthalpies by 0.05 eV per atom and volumes by 1.5% on average. Its competing phases and elements may have used any of our builds. Put on one zero, their energies agreed within 0.13 meV per atom in nine of ten, but about one magnetic run in fifty ended in another state."}, "notes": ["A learned potential took the relaxation's first steps, and DFT finished it. No distortion of lower symmetry was looked for, except any that an order of spins or orbitals brings, so the crystal may be unstable against one.", "The values with spin–orbit coupling rest on a further run, with no atom moved. All the others leave it out.", "The hull is built from a list of measured and predicted phases of these elements, in the same method. Most of those were relaxed by a learned potential and then loosely by DFT, which in a few left the potential's cell as it was.", "In our tests the cohesive energies of 22 transition metals missed by 0.4 eV per atom on average, and a compound carries its elements' errors in proportion.", "The states at the Fermi level are averaged over about 0.1 eV.", "A label such as La1 counts that element's sites, in the structure's order.", "Our list of phases has no other structure of this formula, so none was compared.", "r²SCAN puts the magnetic metals Cr, Fe and Co too low in energy beside many of their compounds, so one that has been made can seem unstable, most of all where that element is among its competing phases. In our tests, the formation energies of CoSb, Co₂P, Zr₂Co, HfCo₂, FeGe, FeSi and Cr₃Si lay about 0.1 to 0.2 eV per atom above measured ones, but those of Pt's alloys with Cr or Fe (CrPt₃, FePt, FePt₃ and Fe₃Pt) lay about as far below. r²SCAN puts grey tin, the reference for Sn, about 0.1 eV per atom too far below white tin, the metal (against the real difference in Mehl et al., arXiv:2010.07168). So a metal's formation energy can be about 0.1 eV too high for each Sn atom, as our fit to measured intermetallics also finds, with a wide scatter. That changes its energy above the hull only where elemental Sn is a competing phase."], "values": {"formation_energy_eV_per_atom": -0.516, "energy_above_hull_meV_per_atom": 68, "cohesive_energy_eV_per_atom": 4.63, "band_gap_eV": 0.0, "states_at_fermi_level_per_eV_per_atom": 0.6, "unenhanced_sommerfeld_coefficient_mJ_per_K2_per_mol_of_atoms": 1.41, "density_g_per_cm3": 6.67, "volume_Å3_per_atom": 30.66, "magnetic_order": "none", "formation_energy_with_spin_orbit_eV_per_atom": -0.514, "band_gap_with_spin_orbit_eV": 0.0, "states_at_fermi_level_with_spin_orbit_per_eV_per_atom": 0.6, "dimensions_of_bonding": 3, "is_polar": false, "nearest_neighbours_Å": {"La–Co": 2.59, "La–Ru": 2.71, "La–Sn": 3.78}, "neighbours": {"La1": "1 Co at 2.59 Å, 1 Ru at 2.73 Å (Co–La–Ru 180°), 8 La (4 at 3.71 and 4 at 3.84 Å) and 4 Sn at 3.80 Å", "La2": "1 Co at 2.67 Å, 1 Ru at 2.71 Å (Co–La–Ru 180°), 8 La at 3.71 to 3.84 Å and 4 Sn at 3.78 Å", "Co": "6 La (2 at 2.59 and 4 at 2.67 Å) [octahedron]", "Ru": "6 La (4 at 2.71 and 2 at 2.73 Å) [octahedron]", "Sn": "12 La (8 at 3.78 and 4 at 3.80 Å) [cuboctahedron]"}, "lowest_mixture_of_other_formulas": [{"formula": "La5RuSn2", "space_group": "Pbam", "share_of_atoms": 0.8, "formation_energy_eV_per_atom": -0.713, "structure_is_from": "Alexandria"}, {"formula": "LaCo", "space_group": "P6_3/mmc", "share_of_atoms": 0.2, "formation_energy_eV_per_atom": -0.07, "structure_is_from": "our own calculations"}], "energy_above_that_mixture_meV_per_atom": 68}, "structure": {"cell": {"a": 7.595, "c": 10.631}, "sites": [["La", "4e", 0, 0, 0.2432], ["La", "8h", 0.2481, 0.2481, 0], ["Co", "2a", 0, 0, 0], ["Ru", "2b", 0, 0, 0.5], ["Sn", "4d", 0, 0.5, 0.25]], "relaxed_in": "r²SCAN", "before_relaxation": {"source": "a calculated one from the Alexandria database", "space_group": "I4/mmm", "cell": {"a": 7.618, "c": 10.694}, "sites": [["La", "4e", 0, 0, 0.2446], ["La", "8h", 0.2476, 0.2476, 0], ["Co", "2a", 0, 0, 0], ["Ru", "2b", 0, 0, 0.5], ["Sn", "4d", 0, 0.5, 0.25]]}}, "notes_on_the_results": {"notes": ["The formation energy is relative to double hcp La, ferromagnetic fcc Co (lower in r²SCAN than its usual form), hcp Ru and grey Sn.", "No lower state came from starting with parallel spins."]}, "run_times": {"relaxation_and_ground_state": ["The learned potential PET-OMat, first guess at the structure, which DFT may not use (10 atoms): 10 s on 4 vCPUs (AMD EPYC).", "r²SCAN single point, 4 runs (10 atoms): from 13 s (5×5×5 k-mesh, light settings) to 36 s (5×5×5 k-mesh, spin-polarised, light settings) on 4 vCPUs (Intel Xeon), summing to 1.7 min.", "r²SCAN relaxation, 2 runs (10 atoms): 13 s (5×5×5 k-mesh, 6 steps) and 19 s (7×7×7 k-mesh, 4 steps) on 16 vCPUs (AMD EPYC).", "r²SCAN single point with band energies (10 atoms, 144 k-points, bands at 94 k-points): 16 s on 16 vCPUs (AMD EPYC).", "r²SCAN single point with density of states (10 atoms, 75 k-points, 600-point k-mesh for the density of states): 27 s on 4 vCPUs (Intel Xeon).", "r²SCAN+SOC single point with density of states (10 atoms, 75 k-points, 600-point k-mesh for the density of states): 31 s on 16 vCPUs (AMD EPYC).", "Together these used 30 vCPU-minutes."]}}